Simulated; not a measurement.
{"property": "hyperfine couplings of a paramagnetic defect, as ESR and ENDOR would see them", "host": "wurtzite GaN", "formula": "GaN", "defect": "Mn on a site of Ga next to Sc on a site of Ga", "symbol": "Mn_Ga–Sc_Ga", "charge": 0, "spin_S": "2", "method": "Every coupling is calculated by DFT, and not measured, in the plane-wave PAW program VASP 6.6.1 (a patched build), with the tensors as in Szász, Hornos, Marsman and Gali (Phys. Rev. B 88, 075202). Each is under its method's name: the screened hybrid HSE06; DD-PBE0, an unscreened hybrid with a share of 1/ε∞ = 0.184 of exact exchange (with ε∞ from r²SCAN in our DFT code); the meta-GGA r²SCAN; or the GGA PBEsol. With less exact exchange a trapped carrier tends to spread further. The cell has 156 sites, on r²SCAN's lattice from our DFT code, with the Γ point alone, a cutoff of 405 eV and the PAW files Ga_d_GW, Mn_pv, N and Sc_sv. The starting structure and the spin came from an earlier search over sites, shapes and spins, in r²SCAN and HSE06 in our DFT code. HSE06 relaxed it at that spin, aiming at forces under 0.05 eV/Å. Each method was then made self-consistent at that one structure and spin, from HSE06's orbitals. To show the one k-point's error, which is probably smaller in the hybrids, PBEsol was also run on a 2×2×2 Monkhorst–Pack mesh. The contact term includes VASP's perturbative term for the core's polarisation at Mn, N and Sc, which VASP finds with a GGA's potential in every method. It leaves out the frozen core's polarisation at Ga. No zero-field splitting is given, since this method can't give one for spins on heavier atoms or on separate anions. The calculation is scalar-relativistic, with no spin–orbit coupling, and so has no g shift and no orbital term. It has no vibrations either. Nuclear spins, moments and abundances are from EasySpin's table, after Stone (IAEA INDC(NDS)-0658 and 0650).", "lab_check": "For transition-metal guests' own nuclei, the method missed its check against 28 measured couplings: HSE06's median error in a coupling's size was 39%, with 8 within 30%. DD-PBE0's was 39%, r²SCAN's 51% and PBEsol's 48%. Even the 16 d³ and d⁵ ions of V to Fe, which have little orbital moment, were all too small in size in HSE06, by 30 to 57%. The 5 d⁷ and d⁸ ions of Co, Ni and Cu, whose orbital term is left out, were all too large, by 15 to 216%. For nuclei other than transition-metal guests' own, the method passed its check against 73 measured couplings of 45 centres: HSE06's median error in a coupling's size was 7%, with 65 within 30%. DD-PBE0's was 7%, r²SCAN's 10% and PBEsol's 19%. HSE06's median error in 16 measured quadrupole couplings' sizes was 8%, and 58 of 71 centres had the point group of their source's model. Signs weren't checked, and many of the measured values were read from abstracts or from others' tables. Another 8 measured centres have no finished calculation.", "known_error": "In tests in HSE06 on a few centres, the largest coupling of the atom with the most spin changed by up to 7% in a cell twice as large (5 centres, in SiC, AlN, Si₃N₄ and HfO₂), by up to 3% with a higher cutoff and finer grids (9 centres), and by under 1% when relaxed further (10). In the first two of those tests, weaker couplings changed by up to 11% and 6%. All of those were at the Γ point. For five more centres in smaller cells of InGaZnO₄, In₂O₃ and ZnO, three of them at a mean-value point, the higher cutoff and finer grids changed none by over 4%. In narrower gaps the spin reaches further, and the errors are larger: for Se⁺ in Si, in PBEsol, 512 sites on a mesh changed the nearest Si's coupling by about 20%, and a weaker one by over a factor of two. Each PAW file was tested on a few small radicals or free ions, against all-electron X2C in PySCF in the same functional, with the coupling's operator by our own code. Each isotope below has VASP's error in a for the worst test with s-like spin, and for the worst with pure p or d spin, whose a comes from polarisation alone, where there was such a test. Those errors are percentages of the all-electron HSE06 value, and a positive one lies on the side away from zero. With p or d spin, much of r²SCAN's and PBEsol's difference from HSE06 in a is this error in the core's treatment, so b and the atoms' spins compare the functionals more fairly. The field gradients weren't tested in that way. Quadrupole couplings of B, Zn, Ga, Ge and In may be somewhat off. Searching 61 defects again, with three times the random moves, found a lower state at 7 of their 183 stable charges (4%).", "definitions": "Couplings are for H = S·A·I, with the state's whole spin S, and include the sign of the isotope's magnetic moment. The isotropic part a is the contact term. The axial part b is half of the dipolar principal value of largest size, so an axial tensor has a + 2b along its axis and a − b across it. At g = 2, 28.0 MHz splits a line by 1 mT. Vzz is the electric field gradient's principal value of largest size, and η is |Vxx − Vyy|/|Vzz|. In the methods other than HSE06, b and Vzz are from the principal values whose axes lie nearest to HSE06's. An atom's spin is the net spin, in electrons, of all the space that is nearer to it than to any other atom, so a vacancy's is shared among its neighbours. The parts by angular momentum are those within its PAW sphere, which misses much of a diffuse orbital and can take in some of a neighbour's. Places are in Å from the defect's middle. They and the axes are in the Cartesian frame of the primitive cell below. A small v is a vacancy.", "notes": ["Spin lies in the d shell of Mn. Except in high-spin d⁵ and octahedral d³, the missing orbital term can change its couplings by up to a factor of three, or even their sign."], "structure_in_HSE06": {"in_words": "One Mn lies on a 4-fold site of Ga, with 4 N at 1.92 to 2.04 Å. One Sc lies on a 4-fold site of Ga, with 4 N at 2.05 to 2.09 Å. Those two atoms are 3.17 Å apart.", "atoms_as_element_x_y_z_spin": ["Mn 0.00 -0.94 -1.28 3.79", "Sc 0.00 0.94 1.28 0.01", "N 0.00 -1.05 0.64 -0.04", "N -1.67 -1.79 -1.85 0.02", "N 1.67 -1.79 -1.85 0.02", "N 0.00 1.02 -1.86 0.07", "N -1.69 1.95 0.69 0.00", "N 1.68 1.95 0.69 0.00", "N 0.00 0.97 3.36 0.00"]}, "spin_on_all_atoms_by_element": {"HSE06": {"Ga": 0.1, "Mn": 3.79, "N": 0.1, "Sc": 0.01}, "DD-PBE0": {"Ga": 0.11, "Mn": 3.73, "N": 0.15, "Sc": 0.01}, "r²SCAN": {"Ga": 0.12, "Mn": 3.69, "N": 0.18, "Sc": 0.01}, "PBEsol": {"Ga": 0.15, "Mn": 3.52, "N": 0.32, "Sc": 0.02}, "PBEsol on the mesh": {"Ga": 0.16, "Mn": 3.51, "N": 0.31, "Sc": 0.02}}, "isotopes": {"⁵⁵Mn": {"I": "5/2", "γ/2π_MHz/T": 10.529, "Q_barn": 0.33, "natural_abundance_percent": 100.0, "tests_on_radicals": {"with pure d spin": {"all_electron_a_in_HSE06_MHz": -291, "VASP's_error_percent": {"HSE06": -9, "r²SCAN": 13, "PBEsol": 0}}}}, "⁴⁵Sc": {"I": "7/2", "γ/2π_MHz/T": 10.359, "Q_barn": -0.22, "natural_abundance_percent": 100.0, "tests_on_radicals": {"with pure d spin": {"all_electron_a_in_HSE06_MHz": -230, "VASP's_error_percent": {"HSE06": 3, "r²SCAN": -24, "PBEsol": 4}}, "with s-like spin": {"all_electron_a_in_HSE06_MHz": 1569, "VASP's_error_percent": {"HSE06": -4, "r²SCAN": 1, "PBEsol": -4}}, "VASP's_error_in_b_in_HSE06_percent": 13}}, "⁶⁹Ga": {"I": "3/2", "γ/2π_MHz/T": 10.248, "Q_barn": 0.171, "natural_abundance_percent": 60.108, "tests_on_radicals": {"with s-like spin": {"all_electron_a_in_HSE06_MHz": 1783, "VASP's_error_percent": {"HSE06": -1, "r²SCAN": -3, "PBEsol": 0}}, "with pure p spin": {"all_electron_a_in_HSE06_MHz": -310, "VASP's_error_percent": {"HSE06": 22, "r²SCAN": 31, "PBEsol": 5}}, "VASP's_error_in_b_in_HSE06_percent": -2}}, "¹⁴N": {"I": "1", "γ/2π_MHz/T": 3.078, "Q_barn": 0.02044, "natural_abundance_percent": 99.632, "tests_on_radicals": {"with s-like spin": {"all_electron_a_in_HSE06_MHz": 127, "VASP's_error_percent": {"HSE06": 2, "r²SCAN": 13, "PBEsol": 5}}, "with pure p spin": {"all_electron_a_in_HSE06_MHz": 26.2, "VASP's_error_percent": {"HSE06": 6, "r²SCAN": 67, "PBEsol": 22}}, "VASP's_error_in_b_in_HSE06_percent": 3}}}, "about_the_shells": "No symmetry was imposed on the runs. The approximate point group has those of the crystal's operations that keep the nearby atoms within 0.07 Å (0.2 Å in a flexible network, if its bonds match), and the main spins and their couplings within 15%, in HSE06 or on a mesh if one was run. Spins and tensors are averaged over it, since the supercell and its k-point often have less symmetry than the defect. Where they split like nuclei by more than that, the group found is too low. A shell is the nuclei of one element that lie about as far from the defect's middle and whose principal values match within about 5% of the largest, by symmetry or by chance. Its values are their mean, and its place, neighbours and axis are those of one of them. Only the defect's own atoms, those with the most spin and the most strongly coupled are given, and none that lies nearly as close to the defect's image in the next cell. The values are for one frozen structure, whose spin can be gathered on fewer atoms than ESR finds. A real centre that hops or tunnels between like distortions shows their average, and one on another of the host's sites may differ.", "approximate_point_group": "Cs", "shells": [{"nucleus": "⁵⁵Mn", "count": 1, "role": "the defect's own and the one with the most spin in HSE06", "place_Å": "0.00 -0.94 -1.28", "neighbours": "4 N at 1.92 to 2.04 Å", "spin_on_each_atom": {"HSE06": 3.794, "DD-PBE0": 3.733, "r²SCAN": 3.688, "PBEsol": 3.515, "PBEsol on the mesh": 3.513}, "spin_in_its_sphere_in_HSE06": {"s": 0.025, "p": 0.054, "d": 3.628}, "isotropic_a_MHz": {"HSE06": -98.2, "DD-PBE0": -96.0, "r²SCAN": -71.2, "PBEsol": -84.5, "PBEsol on the mesh": -84.2}, "core's_part_of_a_in_HSE06_MHz": -234, "axial_b_MHz": {"HSE06": 21.8, "DD-PBE0": 21.3, "r²SCAN": 19.9, "PBEsol": 18.5, "PBEsol on the mesh": 18.6}, "principal_values_in_HSE06_MHz": [-130, -110, -54.6], "axis_of_b_in_HSE06": "0.00 0.98 0.19", "quadrupole_coupling_eQVzz/h_MHz": {"HSE06": 60.5, "DD-PBE0": 56.0, "r²SCAN": 50.8, "PBEsol": 39.5, "PBEsol on the mesh": 40.3}, "η_in_HSE06": 0.82}, {"nucleus": "⁴⁵Sc", "count": 1, "role": "the defect's own", "place_Å": "0.00 0.94 1.28", "from_the_nearest_atom_with_the_most_spin_Å": 3.17, "neighbours": "4 N at 2.05 to 2.09 Å", "spin_on_each_atom": {"HSE06": 0.006, "DD-PBE0": 0.008, "r²SCAN": 0.011, "PBEsol": 0.017, "PBEsol on the mesh": 0.016}, "spin_in_its_sphere_in_HSE06": {"s": 0.001, "p": -0.001, "d": 0.007}, "isotropic_a_MHz": {"HSE06": 0.69, "DD-PBE0": 0.79, "r²SCAN": 0.95, "PBEsol": 1.25, "PBEsol on the mesh": 1.47}, "core's_part_of_a_in_HSE06_MHz": -0.26, "axial_b_MHz": {"HSE06": 0.57, "DD-PBE0": 0.56, "r²SCAN": 0.53, "PBEsol": 0.51, "PBEsol on the mesh": 0.52}, "principal_values_in_HSE06_MHz": [1.84, 0.58, -0.34], "quadrupole_coupling_eQVzz/h_MHz": {"HSE06": -6.09, "DD-PBE0": -5.98, "r²SCAN": -5.98, "PBEsol": -5.44, "PBEsol on the mesh": -5.43}, "η_in_HSE06": 0.42}, {"nucleus": "⁶⁹Ga", "count": 2, "place_Å": "1.62 -1.84 1.35", "from_the_nearest_atom_with_the_most_spin_Å": 3.22, "neighbours": "4 N at 1.93 to 1.96 Å", "spin_on_each_atom": {"HSE06": 0.011, "DD-PBE0": 0.012, "r²SCAN": 0.014, "PBEsol": 0.016, "PBEsol on the mesh": 0.016}, "spin_in_its_sphere_in_HSE06": {"s": 0.004, "p": 0.009, "d": 0.001}, "isotropic_a_MHz": {"HSE06": 18.4, "DD-PBE0": 19.3, "r²SCAN": 22.8, "PBEsol": 24.0, "PBEsol on the mesh": 24.3}, "axial_b_MHz": {"HSE06": 1.39, "DD-PBE0": 1.46, "r²SCAN": 1.52, "PBEsol": 1.69, "PBEsol on the mesh": 1.69}, "principal_values_in_HSE06_MHz": [21.2, 17.2, 16.9], "axis_of_b_in_HSE06": "0.83 -0.39 0.40", "quadrupole_coupling_eQVzz/h_MHz": {"HSE06": -7.07, "DD-PBE0": -7.03, "r²SCAN": -6.91, "PBEsol": -6.9, "PBEsol on the mesh": -6.9}, "η_in_HSE06": 0.25}, {"nucleus": "⁶⁹Ga", "count": 2, "place_Å": "3.22 -0.85 -1.22", "from_the_nearest_atom_with_the_most_spin_Å": 3.22, "neighbours": "4 N at 1.92 to 1.95 Å", "spin_on_each_atom": {"HSE06": 0.012, "DD-PBE0": 0.013, "r²SCAN": 0.014, "PBEsol": 0.016, "PBEsol on the mesh": 0.016}, "spin_in_its_sphere_in_HSE06": {"s": 0.003, "p": 0.005, "d": 0.003}, "isotropic_a_MHz": {"HSE06": 15.2, "DD-PBE0": 16.2, "r²SCAN": 18.7, "PBEsol": 20.4, "PBEsol on the mesh": 21.1}, "axial_b_MHz": {"HSE06": 1.02, "DD-PBE0": 1.05, "r²SCAN": 1.08, "PBEsol": 1.13, "PBEsol on the mesh": 1.13}, "principal_values_in_HSE06_MHz": [17.3, 14.7, 13.8], "axis_of_b_in_HSE06": "0.82 0.46 0.35", "quadrupole_coupling_eQVzz/h_MHz": {"HSE06": 3.11, "DD-PBE0": 3.03, "r²SCAN": 2.99, "PBEsol": 2.67, "PBEsol on the mesh": 2.78}, "η_in_HSE06": 0.74}, {"nucleus": "⁶⁹Ga", "count": 2, "place_Å": "1.61 -3.63 -1.22", "from_the_nearest_atom_with_the_most_spin_Å": 3.13, "neighbours": "4 N at 1.94 to 1.95 Å", "spin_on_each_atom": {"HSE06": 0.01, "DD-PBE0": 0.01, "r²SCAN": 0.011, "PBEsol": 0.014, "PBEsol on the mesh": 0.014}, "spin_in_its_sphere_in_HSE06": {"s": 0.003, "p": 0.004, "d": 0.002}, "isotropic_a_MHz": {"HSE06": 14.3, "DD-PBE0": 15.0, "r²SCAN": 17.0, "PBEsol": 18.2, "PBEsol on the mesh": 19.5}, "axial_b_MHz": {"HSE06": 0.9, "DD-PBE0": 0.92, "r²SCAN": 0.9, "PBEsol": 0.99, "PBEsol on the mesh": 0.99}, "principal_values_in_HSE06_MHz": [16.1, 13.8, 12.9], "axis_of_b_in_HSE06": "-0.11 0.97 -0.20", "quadrupole_coupling_eQVzz/h_MHz": {"HSE06": -2.51, "DD-PBE0": -2.56, "r²SCAN": -2.69, "PBEsol": -2.81, "PBEsol on the mesh": -2.83}, "η_in_HSE06": 0.7}, {"nucleus": "⁶⁹Ga", "count": 2, "place_Å": "1.62 1.91 -1.26", "from_the_nearest_atom_with_the_most_spin_Å": 3.28, "neighbours": "4 N at 1.94 to 1.95 Å", "spin_on_each_atom": {"HSE06": 0.007, "DD-PBE0": 0.008, "r²SCAN": 0.008, "PBEsol": 0.01, "PBEsol on the mesh": 0.011}, "spin_in_its_sphere_in_HSE06": {"s": 0.002, "p": 0.003, "d": 0.002}, "isotropic_a_MHz": {"HSE06": 11.4, "DD-PBE0": 12.5, "r²SCAN": 14.5, "PBEsol": 16.9, "PBEsol on the mesh": 17.7}, "axial_b_MHz": {"HSE06": 0.73, "DD-PBE0": 0.75, "r²SCAN": 0.73, "PBEsol": 0.81, "PBEsol on the mesh": 0.8}, "principal_values_in_HSE06_MHz": [12.9, 11.1, 10.4], "axis_of_b_in_HSE06": "0.70 0.66 0.28", "quadrupole_coupling_eQVzz/h_MHz": {"HSE06": 5.22, "DD-PBE0": 5.17, "r²SCAN": 5.07, "PBEsol": 4.83, "PBEsol on the mesh": 4.91}, "η_in_HSE06": 0.55}, {"nucleus": "⁶⁹Ga", "count": 2, "place_Å": "1.61 -1.77 -3.81", "from_the_nearest_atom_with_the_most_spin_Å": 3.12, "neighbours": "4 N at 1.94 to 1.96 Å", "spin_on_each_atom": {"HSE06": 0.003, "DD-PBE0": 0.004, "r²SCAN": 0.004, "PBEsol": 0.006, "PBEsol on the mesh": 0.006}, "spin_in_its_sphere_in_HSE06": {"s": 0.002, "p": 0.002}, "isotropic_a_MHz": {"HSE06": 9.91, "DD-PBE0": 10.5, "r²SCAN": 12.4, "PBEsol": 13.2, "PBEsol on the mesh": 13.6}, "axial_b_MHz": {"HSE06": 0.72, "DD-PBE0": 0.74, "r²SCAN": 0.71, "PBEsol": 0.81, "PBEsol on the mesh": 0.81}, "principal_values_in_HSE06_MHz": [11.4, 9.31, 9.06], "axis_of_b_in_HSE06": "-0.44 0.26 0.86", "quadrupole_coupling_eQVzz/h_MHz": {"HSE06": 5.56, "DD-PBE0": 5.63, "r²SCAN": 5.69, "PBEsol": 5.82, "PBEsol on the mesh": 5.88}, "η_in_HSE06": 0.44}, {"nucleus": "¹⁴N", "count": 1, "place_Å": "0.00 1.02 -1.86", "from_the_nearest_atom_with_the_most_spin_Å": 2.04, "neighbours": "3 Ga at 1.95 Å and 1 Mn at 2.04 Å", "spin_on_each_atom": {"HSE06": 0.071, "DD-PBE0": 0.077, "r²SCAN": 0.082, "PBEsol": 0.093, "PBEsol on the mesh": 0.092}, "spin_in_its_sphere_in_HSE06": {"s": 0.005, "p": 0.029}, "isotropic_a_MHz": {"HSE06": 4.09, "DD-PBE0": 4.07, "r²SCAN": 5.18, "PBEsol": 3.62, "PBEsol on the mesh": 3.82}, "core's_part_of_a_in_HSE06_MHz": -0.56, "axial_b_MHz": {"HSE06": 0.73, "DD-PBE0": 0.74, "r²SCAN": 0.77, "PBEsol": 0.73, "PBEsol on the mesh": 0.7}, "principal_values_in_HSE06_MHz": [5.54, 3.83, 2.9], "axis_of_b_in_HSE06": "0.00 0.86 -0.51", "quadrupole_coupling_eQVzz/h_MHz": {"HSE06": -1.33, "DD-PBE0": -1.28, "r²SCAN": -1.25, "PBEsol": -1.09, "PBEsol on the mesh": -1.06}, "η_in_HSE06": 0.37}], "agreement_between_methods": {"about": "Each is against HSE06. The overlap is 1 − Σ|s − s′|/Σ(|s| + |s′|) over all atoms, and is 1 where their spins are the same. The counts and the mean are over the shells above that have a principal value of 5 MHz or more in HSE06, and the mean is of the changes' sizes, in the principal value whose axis lies nearest to that of HSE06's largest.", "DD-PBE0": {"overlap_of_the_atoms'_spins": 0.98, "shells_with_the_same_sign_of_a": "7 of 7", "same_strongest_shell": true, "mean_change_in_the_largest_principal_value_percent": 5}, "r²SCAN": {"overlap_of_the_atoms'_spins": 0.97, "shells_with_the_same_sign_of_a": "7 of 7", "same_strongest_shell": true, "mean_change_in_the_largest_principal_value_percent": 22}, "PBEsol": {"overlap_of_the_atoms'_spins": 0.93, "shells_with_the_same_sign_of_a": "7 of 7", "same_strongest_shell": true, "mean_change_in_the_largest_principal_value_percent": 27}}, "host_crystal": {"space_group": "P6_3mc", "primitive_cell_Å": ["3.1839 0.0000 0.0000", "-1.5920 2.7574 0.0000", "0.0000 0.0000 5.1846"], "supercell_matrix": [[3, -1, 1], [-2, -3, 2], [1, -2, -2]], "nearest_image_Å": 12.6}, "run_times": ["a rough start in PBEsol or PBEsol+U, an HSE06 relaxation, and the couplings in HSE06 and then in the three other methods, and in PBEsol on a mesh, in VASP (156 atoms): 7,778 s on 32 vCPUs (Intel Xeon)."]}